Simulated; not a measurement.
{"formula": "RbFeSeS", "space_group": "C2/m", "property": "electric field gradients and quadrupole couplings", "method": {"name": "r²SCAN+rVV10", "program": "dft", "known_error": "In our tests on 74 crystals, none a known magnet or with a U, 83 quadrupole couplings lay typically 10% from the measured ones, but small ones can be far off, and in four salts with nearly degenerate d orbitals Fe's Mössbauer splittings were mostly 1.6 to 3 times too large."}, "notes": ["The gradients are for atoms at rest. Vzz is the tensor's principal value of largest size. A coupling is the size of eQVzz/h, for the isotope's tabulated quadrupole moment Q (Stone, IAEA, INDC(NDS)-0833, 2021).", "The gradients are those of the magnetic state, whose order, uneven filling of the orbitals or slight distortion can give a site a gradient or an asymmetry that the structure's symmetry forbids. Where it makes a site's atoms differ, the largest is given. An NQR line leaves out the hyperfine field of that order, which would split it.", "The remaining notes are on the crystal's structure and ground state.", "Without a U, the gap in r²SCAN+rVV10 of a compound with moments on an open d shell can be several times too narrow.", "r²SCAN+rVV10 can choose the wrong magnetic order, or give one to a crystal that really has none."], "structure": {"cell": {"a": 13.086, "b": 5.508, "c": 7.052, "beta": 120.5}, "sites": [["Rb", "4i", 0.1793, 0, 0.6625], ["Fe", "4g", 0, 0.2444, 0], ["Se", "4i", 0.4831, 0, 0.7189], ["S", "4i", 0.157, 0, 0.127]], "relaxed_in": "r²SCAN+rVV10", "starting_structure": "a calculated one from the Open Quantum Materials Database"}, "values": {"sites": {"Rb": {"Vzz_1e21_V_per_m2": 2.93, "asymmetry": 0.18, "Vzz_axis": "at 57° to its shortest bond (to S)", "isotope": "87Rb", "quadrupole_coupling_size_MHz": 9.45, "highest_NQR_line_MHz": 4.75}, "Fe": {"Vzz_1e21_V_per_m2": -2.27, "asymmetry": 0.76}, "Se": {"Vzz_1e21_V_per_m2": -12.1, "asymmetry": 0.56}, "S": {"Vzz_1e21_V_per_m2": -4.75, "asymmetry": 0.11, "isotope": "33S", "quadrupole_coupling_size_MHz": 7.97, "highest_NQR_line_MHz": 3.99}}}, "ground_state": {"method": "r²SCAN+rVV10", "program": "dft", "energy_above_hull_meV_per_atom": 2, "magnetic_order": "antiferromagnetic"}, "notes_on_the_results": {"notes": ["The remaining notes are on the crystal's structure and ground state.", "The crystal's relaxation began in space group Immm with 8 atoms in the primitive cell, and didn't keep that symmetry."]}, "run_times": {"this_property": ["r²SCAN+rVV10 single point with electric field gradients (16 atoms, 98 k-points, spin-polarised): 25 s on 16 vCPUs (AMD EPYC)."]}}